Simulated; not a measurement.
{"formula": "NiFeCrO4", "space_group": "P4_122", "property": "magnetic ground state among collinear orders", "method": {"name": "r²SCAN+U (U = 2.4 eV on Ni, 2.5 eV on Fe and 1 eV on Cr)", "program": "dft", "known_error": "On oxides and halides with a U in our tests, it told rightly whether a magnet has a net moment or is an antiferromagnet in 158 of 184, missed measured ordered moments by 0.3 μB on average, and gave an order to 10 of 11 that really have none. Its competing phases and elements may have used any of our builds. Put on one zero, their energies agreed within 0.13 meV per atom in nine of ten, but about one magnetic run in fifty ended in another state."}, "notes": ["The moments are spins alone, and a site's is that within a sphere whose radius is about 0.4 of its atom's shortest bond.", "A label such as O1 counts that element's sites, in the structure's order.", "In our tests on oxides, the gap in r²SCAN with a U missed measured ones by 0.5 eV on average, and was about as often too wide as too narrow."], "caution": "Some of these results are doubtful; see the notes after them.", "structure": {"cell": {"a": 5.879, "c": 8.306}, "sites": [["Ni", "4a", 0, 0.2473, 0], ["Fe", "4c", 0.2515, 0.2515, 0.375], ["Cr", "4b", 0.5, 0.2465, 0], ["O", "8d", 0.0146, 0.2582, 0.7522], ["O", "8d", 0.2585, 0.4859, 0.9886]], "relaxed_in": "r²SCAN+U (U = 2.4 eV on Ni, 2.5 eV on Fe and 1 eV on Cr)", "starting_structure": "a calculated one from the Open Quantum Materials Database"}, "values": {"magnetic_order": "ferrimagnetic", "kind_of_order_is_decided_in_this_method": true, "net_moment_μB_per_formula_unit": 0.0, "site_moments_μB": {"Ni": 1.64, "Fe": -3.74, "Cr": 2.36, "O1": -0.06, "O2": -0.08}, "list_of_orders": [{"order": "the ground state's order (spins opposed in none of the Ni–Ni pairs at 2.94 Å, none of the Cr–Ni pairs at 2.95 Å, none of the Cr–Cr pairs at 2.97 Å and all of the Cr–Fe pairs at 3.46 Å)", "energy_meV_per_magnetic_atom": -136}, {"order": "spins opposed in none of the Ni–Ni pairs at 2.94 Å, half of the Cr–Ni pairs at 2.95 Å, all of the Cr–Cr pairs at 2.97 Å and half of the Cr–Fe pairs at 3.46 Å", "energy_meV_per_magnetic_atom": -107}, {"order": "spins opposed in none of the Ni–Ni pairs at 2.94 Å, half of the Cr–Ni pairs at 2.95 Å, half of the Cr–Cr pairs at 2.97 Å and half of the Cr–Fe pairs at 3.46 Å", "energy_meV_per_magnetic_atom": -105}, {"order": "spins opposed in all of the Ni–Ni pairs at 2.94 Å, half of the Cr–Ni pairs at 2.95 Å, none of the Cr–Cr pairs at 2.97 Å and all of the Cr–Fe pairs at 3.46 Å", "energy_meV_per_magnetic_atom": -101}, {"order": "Fe and Cr opposed to Ni (spins opposed in none of the Ni–Ni pairs at 2.94 Å, all of the Cr–Ni pairs at 2.95 Å, none of the Cr–Cr pairs at 2.97 Å and none of the Cr–Fe pairs at 3.46 Å)", "energy_meV_per_magnetic_atom": -70}, {"order": "Cr opposed to Ni and Fe (spins opposed in none of the Ni–Ni pairs at 2.94 Å, all of the Cr–Ni pairs at 2.95 Å, none of the Cr–Cr pairs at 2.97 Å and all of the Cr–Fe pairs at 3.46 Å)", "energy_meV_per_magnetic_atom": -68}, {"order": "parallel spins", "energy_meV_per_magnetic_atom": 0}]}, "measured": ["Measured on NiFeCrO4 (spinel, Fd-3m): saturation moment per atom 0.086 μB.", "Measured on NiFeCrO4 (spinel, Fd-3m): saturation moment per atom 0.057 μB.", "Measured on NiFeCrO4 (Fd-3m): saturation moment per atom 0.1 μB (per formula unit, saturation at 0 K, neutron diffraction)."], "ground_state": {"method": "r²SCAN+U", "program": "dft", "energy_above_hull_meV_per_atom": 0}, "notes_on_the_results": {"notes": ["By their coarse meshes of k-points, the list's energies can be several meV off.", "Spins are parallel out to 2.96 Å, and opposed in all of the Cr–Fe pairs at 3.44 Å and in all of the Fe–Ni pairs at 3.45 Å.", "This is the lowest state found from 57 collinear starts. The list's distances and energies, per Ni or Fe or Cr atom, are from rougher runs with fewer k-points, on the structure relaxed from parallel spins. With the two compared states relaxed and with the full k-points, this state lies 140 meV per Ni or Fe or Cr atom below parallel spins. The list leaves out further states, from −102 up."]}}